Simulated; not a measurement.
{"formula": "SrMgZn2F8", "space_group": "Cmmm", "property": "Bader charges", "method": {"name": "r²SCAN, with Bader's analysis of the density", "program": "our DFT code", "known_error": "In our tests on over 100 crystals, our DFT code's and VASP's mean charges of an element differed by 0.01 e in the median, and by about 0.3 e at most, in perchlorates, where our DFT code's match a calculation with all the electrons."}, "notes": ["A Bader charge is not an oxidation state: in a salt it's usually smaller, and in an alloy it also counts how the atoms share the space.", "Our own script averages the atoms' charges, and gives any maximum of the density on a bond between two like atoms of a non-metal or metalloid to those atoms.", "The remaining notes are on the crystal's structure and ground state.", "The gap of a halide in r²SCAN is typically 25 to 35% too narrow, by our tests."], "values": {"mean_charges_e": {"Sr": 1.72, "Mg": 1.8, "Zn": 1.52, "F": -0.82}, "mean_basin_volumes_Å3": {"Sr": 16.3, "Mg": 4.6, "Zn": 9.2, "F": 14.6}}, "structure": {"cell": {"a": 6.693, "b": 7.032, "c": 6.646}, "sites": [["Sr", "2a", 0, 0, 0], ["Mg", "2d", 0, 0, 0.5], ["Zn", "4l", 0, 0.5, 0.2671], ["F", "4i", 0, 0.3315, 0], ["F", "4j", 0, 0.2967, 0.5], ["F", "8o", 0.2068, 0, 0.2885]], "relaxed_in": "r²SCAN", "starting_structure": "a calculated one from the Alexandria database"}, "ground_state": {"method": "r²SCAN", "program": "our DFT code", "energy_above_hull_meV_per_atom": 78, "magnetic_order": "none"}, "run_times": {"this_property": ["Our DFT code, r²SCAN single point with Bader charges (12 atoms, 256 k-points): 15 s on 4 vCPUs (AMD EPYC)."]}}